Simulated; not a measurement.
{"formula": "La6MgNi2", "space_group": "Immm", "property": "orbital make-up of the electronic states", "method": {"name": "r²SCAN, with Löwdin's projections of the states", "program": "our DFT code", "known_error": "In our tests on 61 crystals, our DFT code and VASP agreed within 0.05 eV on a centre and 1 point on a share nine times in ten, but another choice of orbitals often changes a share by 10 to 60% of itself, and typically moves a centre by 0.1 eV, or by 0.3 for an early metal's d and 0.7 for a metal's p."}, "notes": ["Our DFT code projects the states on free atoms' orbitals, made orthogonal by Löwdin's method, and our own script averages over energy, so counts and shares are approximate.", "A shell's centre is the mean energy of the middle 80% of its filled states, over all its element's atoms, and its marks are the means around their 10% and 90% points. Its count includes its share of the bonds, so a formally empty shell has one too.", "Energies are from the Fermi level, and states are counted down to −12 eV, or −17 for La 5d. A shell may have gaps between its marks, so its centre is a mean and needn't be a level. Weight in a distant band can pull a mark far out, and the centre too.", "Densities of states are of both spins, and are converged to about 5%, except beside narrow peaks and in dips. Those at the Fermi level are averaged over about 0.1 eV, so beside a steep edge they take in its tail.", "The rest of the states lies in shells that aren't named, such as most elements' outer s, or in no orbital, as between the atoms. Most metals' empty p shells aren't projected on, so their neighbours' counts and shares take in part of that weight.", "The d shell of La is wide enough to take in part of the neighbours' states, so its weight in the filled states and at the Fermi level can be too high.", "The f shell of La is empty in the free atom, so its count is mixed in from other states, and its weight in the filled states and at the Fermi level depends much on the projection."], "structure": {"cell": {"a": 9.591, "b": 10.528, "c": 10.698}, "sites": [["La", "8l", 0, 0.201, 0.2255], ["La", "8m", 0.3149, 0, 0.3292], ["La", "8n", 0.2987, 0.1726, 0], ["Mg", "2a", 0, 0, 0], ["Mg", "2c", 0.5, 0.5, 0], ["Ni", "4g", 0, 0.2847, 0], ["Ni", "4j", 0.5, 0, 0.1345]], "relaxed_in": "r²SCAN", "starting_structure": "a calculated one from the Alexandria database"}, "values": {"filled_shells": {"La 5d": {"electrons_per_atom": 2.4, "centre_eV": -1.33, "lower_mark_eV": -2.9, "upper_mark_eV": -0.2}, "La 4f": {"electrons_per_atom": 0.1, "centre_eV": -1.27, "lower_mark_eV": -2.6, "upper_mark_eV": -0.2}, "Ni 3d": {"electrons_per_atom": 8.8, "centre_eV": -2.19, "lower_mark_eV": -2.6, "upper_mark_eV": -1.5}}, "states_at_the_fermi_level_per_eV_per_atom": 0.82, "mean_states_per_eV_per_atom_in_ranges_from_the_fermi_level": {"−1.5 to 0 eV": 1.0, "−0.3 to 0 eV": 0.98, "0 to 0.3 eV": 0.88, "0 to 1.5 eV": 1.41}, "shares_at_the_fermi_level_percent": {"La 5d": 67, "La 4f": 7, "Ni 3d": 7, "the rest": 19}, "states_at_the_fermi_level_per_eV_per_atom_of_its_element": {"La 5d": 0.82, "La 4f": 0.089, "Ni 3d": 0.25}}, "ground_state": {"method": "r²SCAN", "program": "our DFT code", "energy_above_hull_meV_per_atom": 19, "magnetic_order": "none"}, "notes_on_the_results": {"notes": ["Within 1.5 eV of the Fermi level the density of states, per eV and atom and averaged over about 0.1 eV, is highest (2.00) at the upper end of that range. Within 1.5 eV of the Fermi level it is lowest (0.80) at the lower end of that range."]}, "run_times": {"this_property": ["Our DFT code, r²SCAN single point with density of states (18 atoms, 5×5×5 k-mesh, 10×10×10 k-mesh for the density of states): 2.7 min on 16 vCPUs (Intel Xeon)."]}}